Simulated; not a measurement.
{"formula": "SrPd6As2", "space_group": "P4/mmm", "property": "optical response and colour of a metal", "method": {"name": "r²SCAN", "program": "dft", "known_error": "In our tests on 21 metals, its reflectance near 633 nm missed the measured one by 4 percentage points in the median, but by 19 to 28 in copper, TiN and AuAl₂, and in an earlier test by 38 in VN."}, "notes": ["The spectrum is that of independent particles, without local fields or spin–orbit coupling. The free electrons' damping isn't calculated, but taken as 0.1 eV. The transitions between bands are smeared by 0.1 eV, and their lifetimes, which would smooth peaks and dips, are left out.", "A reflectance is a flat surface's at normal incidence, and the colour is that of its mirror reflection in daylight. They and ε are means over polarisations. The film is free-standing and has that mean ε, and the sunlight is AM1.5G. The sphere is far smaller than the wavelength, and a value for a range is a mean over photon energy.", "The lowest plasmon is taken as the first energy at which ε₁ rises through zero with an ε₂ under 2, or under 5 if that zero is sharp."], "structure": {"cell": {"a": 4.34, "c": 8.53}, "sites": [["Sr", "1a", 0, 0, 0], ["Pd", "1b", 0, 0, 0.5], ["Pd", "1d", 0.5, 0.5, 0.5], ["Pd", "4i", 0, 0.5, 0.2981], ["As", "2h", 0.5, 0.5, 0.1651]], "relaxed_in": "r²SCAN", "starting_structure": "a calculated one from the Alexandria database"}, "values": {"unscreened_plasma_energy_of_free_electrons_eV": 4.05, "least_unscreened_plasma_energy_over_polarisations_eV": 3.97, "polarisation_of_plasmon_and_onset": "none, as they are those of the mean ε", "lowest_plasmon_eV": null, "interband_onset_eV": null, "reflectance_percent": {"450 nm": 56, "550 nm": 55, "633 nm": 57, "650 nm": 59}, "permittivity_at_633_nm": {"ε1": -5.0, "ε2": 16}, "interband_ε2": {"0.5 eV": 56, "0.75 eV": 61, "1 eV": 34, "1.25 eV": 25, "1.5 eV": 23, "2 eV": 16, "3 eV": 8.3, "5 eV": 4.3}, "plasmonic_quality_−ε1/ε2_at_633_nm": 0.31, "colour_CIELAB": {"L*": 79, "a*": 1, "b*": 0, "C*": 1}, "sunlight_absorbed_by_an_opaque_piece_percent": 38, "daylight_through_a_10_nm_film_percent": 28, "width_of_hyperbolic_range_eV": 0.0, "absorption_of_a_small_sphere_in_water_um2_per_um3": {"400 to 700 nm": 22, "700 to 1350 nm": 5.7}, "mean_interband_ε2_from_800_to_2500_nm": 39}, "ground_state": {"method": "r²SCAN", "program": "dft", "energy_above_hull_meV_per_atom": 83, "magnetic_order": "none"}, "notes_on_the_results": {"notes": ["The free electrons' plasma energy is 4.05 eV (4.0 across c and 4.2 along c). The mean ε₁ first rises through zero at 4.85 eV, but with an ε₂ of 4.4 that is too damped to count as a plasmon. With such a loss a zero counts only if its width is under a fifth of its energy, and this one's width is 4.82 eV. The mean ε has no plasmon up to 24 eV.", "The mean ε₂ of the transitions between bands is already over 1 at 0.3 eV, the lowest energy that is looked at, so no onset is given.", "At 633 nm, depending on the polarisation, it reflects 60% across c and 52% along c, a contrast of 8 points.", "The absorption of a small sphere of it in water has no strong, clear peak between 0.5 and 5 eV, but rises to 66 μm² per μm³ by 5 eV. The sphere's plasmon needs ε₁ near −3.5 and a small ε₂.", "From 4.59 eV to 4.86 eV, ε₁ is negative for one polarisation and positive for another, and that is the widest of several such stretches. But to count as hyperbolic it has to be larger in size than ε₂ in both, and no such range is 0.05 eV wide. Within that stretch it comes nearest at 4.72 eV, where ε is −0.55 + 4.1i across c and 0.56 + 5.4i along c."]}, "run_times": {"this_property": ["r²SCAN single point with independent-particle optics (9 atoms, 384 k-points, 192-point k-mesh for the optics, 159 bands, k·p interpolation between the k-points): 1.9 min on 4 vCPUs (Intel Xeon)."]}}